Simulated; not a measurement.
{"formula": "Sc5Rh2", "space_group": "Ibam", "property": "relaxed structure and formation energy", "method": {"name": "r²SCAN", "program": "dft", "known_error": "On alloys and other crystals with few anions or none in our tests, it missed measured formation enthalpies by 0.05 eV per atom and volumes by 1.5% on average. Its competing phases and elements may have used any of our builds. Put on one zero, their energies agreed within 0.13 meV per atom in nine of ten, but about one magnetic run in fifty ended in another state."}, "notes": ["A learned potential took the relaxation's first steps, and DFT finished it. No distortion of lower symmetry was looked for, except any that an order of spins or orbitals brings, so the crystal may be unstable against one.", "The hull is built from a list of measured and predicted phases of these elements, in the same method. Most of those were relaxed by a learned potential and then loosely by DFT, which in a few left the potential's cell as it was.", "In our tests the cohesive energies of 22 transition metals missed by 0.4 eV per atom on average, and a compound carries its elements' errors in proportion.", "The states at the Fermi level are averaged over about 0.1 eV.", "A label such as Sc1 counts that element's sites, in the structure's order.", "The formation energy is relative to hcp Sc (ferromagnetic in r²SCAN, unlike the real metal; the moments lower that metal by about 40 meV per Sc atom) and fcc Rh."], "caution": "Some of these results are doubtful; see the notes after them.", "structure": {"cell": {"a": 6.485, "b": 13.886, "c": 6.262}, "sites": [["Sc", "4a", 0, 0, 0.25], ["Sc", "8g", 0, 0.2265, 0.25], ["Sc", "8j", 0.1395, 0.4104, 0], ["Rh", "8j", 0.2436, 0.6272, 0]], "relaxed_in": "r²SCAN", "before_relaxation": {"source": "a calculated one from the Alexandria database", "space_group": "Ibam", "cell": {"a": 6.548, "b": 13.829, "c": 6.256}, "sites": [["Sc", "4a", 0, 0, 0.25], ["Sc", "8g", 0, 0.2275, 0.25], ["Sc", "8j", 0.1425, 0.4112, 0], ["Rh", "8j", 0.2426, 0.6264, 0]]}}, "values": {"formation_energy_eV_per_atom": -0.592, "energy_above_hull_meV_per_atom": 47, "cohesive_energy_eV_per_atom": 5.02, "band_gap_eV": 0.0, "states_at_fermi_level_per_eV_per_atom": 1.07, "unenhanced_sommerfeld_coefficient_mJ_per_K2_per_mol_of_atoms": 2.53, "density_g_per_cm3": 5.07, "volume_Å3_per_atom": 20.14, "magnetic_order": "ferromagnetic", "kind_of_order_is_decided_in_this_method": false, "net_moment_μB_per_formula_unit": 0.53, "dimensions_of_bonding": 3, "is_polar": false, "nearest_neighbours_Å": {"Sc–Rh": 2.54}, "neighbours": {"Sc1": "4 Rh at 2.89 Å and 8 Sc (4 at 3.08, 2 at 3.13 and 2 at 3.15 Å) [distorted cuboctahedron]", "Sc2": "4 Rh (2 at 2.67 and 2 at 3.01 Å, the nearest two 118° apart) and 9 Sc at 3.13 to 3.40 Å", "Sc3": "4 Rh (1 at 2.54, 1 at 3.09 and 2 at 3.25 Å) and 9 Sc at 3.08 to 3.62 Å", "Rh": "10 Sc at 2.54 to 3.25 Å"}, "lowest_mixture_of_other_formulas": [{"formula": "Sc11Rh4", "space_group": "Fm-3m", "share_of_atoms": 0.918, "formation_energy_eV_per_atom": -0.601, "structure_is_by_analogy": true}, {"formula": "ScRh", "space_group": "Pm-3m", "share_of_atoms": 0.082, "formation_energy_eV_per_atom": -1.075, "structure_is_from": "the Materials Project"}], "energy_above_that_mixture_meV_per_atom": 47}, "notes_on_the_results": {"notes": ["Another structure of this formula, one from Alexandria in space group C2/c, lies 28 meV per atom below the crystal. That structure has a formation energy of −0.620 eV per atom and 21.1 Å³ per atom, and is listed with 14 atoms in its primitive cell. On its own mesh of k-points, that structure's gap is zero in r²SCAN.", "The magnetic order is undecided, since the lowest states are too close to rank with confidence. DFT often gives a metal weak moments that the real one lacks, so this one's may not be real."]}, "run_times": {"relaxation_and_ground_state": ["The learned potential PET-MAD, first guess at the structure, which DFT may not use (14 atoms): 11 s on 4 vCPUs (AMD EPYC).", "r²SCAN single point, 2 runs (14 atoms): 13 s (32 k-points, spin-polarised) and 25 s (128 k-points, light settings) on 4 vCPUs.", "r²SCAN single point, 12 runs (14 atoms): from 7 s to 46 s (both of those: 128 k-points, spin-polarised, light settings) on 16 vCPUs, summing to 3.5 min.", "r²SCAN relaxation (14 atoms, 128 k-points, spin-polarised, 6 steps): 38 s on 16 vCPUs (AMD EPYC).", "r²SCAN single point with band energies (14 atoms, 320 k-points, bands at 132 k-points, spin-polarised): 64 s on 16 vCPUs (AMD EPYC).", "Together these used 86 vCPU-minutes."]}}